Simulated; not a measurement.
{"formula": "Zn2SiAs3", "space_group": "Imm2", "property": "orbital make-up of the electronic states", "method": {"name": "r²SCAN, with Löwdin's projections of the states", "program": "our DFT code", "known_error": "In our tests on 61 crystals, our DFT code and VASP agreed within 0.05 eV on a centre and 1 point on a share nine times in ten, but another choice of orbitals often changes a share by 10 to 60% of itself, and typically moves a centre by 0.1 eV, or by 0.3 for an early metal's d and 0.7 for a metal's p."}, "notes": ["Our DFT code projects the states on free atoms' orbitals, made orthogonal by Löwdin's method, and our own script averages over energy, so counts and shares are approximate.", "A shell's centre is the mean energy of the middle 80% of its filled states, over all its element's atoms, and its marks are the means around their 10% and 90% points. Its count includes its share of the bonds, so a formally empty shell has one too.", "In our tests against measurement (in arXiv:1505.05245 and arXiv:2007.11150), r²SCAN put the d states of Zn and Cd 1.6 to 3.2 eV too high.", "Energies are from the Fermi level, and states are counted down to −17 eV. A shell may have gaps between its marks, so its centre is a mean and needn't be a level. Weight in a distant band can pull a mark far out, and the centre too.", "Densities of states are of both spins, and are converged to about 5%, except beside narrow peaks and in dips. Those at the Fermi level are averaged over about 0.1 eV, so beside a steep edge they take in its tail.", "The rest of the states lies in shells that aren't named, such as most elements' outer s, or in no orbital, as between the atoms. Most metals' empty p shells aren't projected on, so their neighbours' counts and shares take in part of that weight."], "structure": {"cell": {"a": 3.622, "b": 12.006, "c": 5.937}, "sites": [["Zn", "4d", 0, 0.3353, 0], ["Si", "2a", 0, 0, 0.0016], ["As", "2b", 0, 0.5, 0.7549], ["As", "4d", 0, 0.1629, 0.7832]], "relaxed_in": "r²SCAN", "starting_structure": "a calculated one from the Alexandria database"}, "values": {"filled_shells": {"Zn 3d": {"electrons_per_atom": 10.0, "centre_eV": -6.94, "lower_mark_eV": -7.2, "upper_mark_eV": -6.6}, "Si 3p": {"electrons_per_atom": 2.4, "centre_eV": null, "lower_mark_eV": null, "upper_mark_eV": -1.9}, "As 4s": {"electrons_per_atom": 1.7, "centre_eV": -10.79, "lower_mark_eV": -12.5, "upper_mark_eV": -4.8}, "As 4p": {"electrons_per_atom": 4.1, "centre_eV": -2.79, "lower_mark_eV": -6.4, "upper_mark_eV": -0.7}}, "states_at_the_fermi_level_per_eV_per_atom": 0.19, "mean_states_per_eV_per_atom_in_ranges_from_the_fermi_level": {"−1.5 to 0 eV": 0.42, "−0.3 to 0 eV": 0.24, "0 to 0.3 eV": 0.18, "0 to 1.5 eV": 0.11}, "shares_at_the_fermi_level_percent": {"As 4p": 88, "Zn 3d": 3, "Si 3p": 1, "As 4s": 1, "the rest": 7}, "states_at_the_fermi_level_per_eV_per_atom_of_its_element": {"Zn 3d": 0.016, "Si 3p": 0.016, "As 4s": 0.005, "As 4p": 0.33}}, "ground_state": {"method": "r²SCAN", "program": "our DFT code", "energy_above_hull_meV_per_atom": 54, "magnetic_order": "none"}, "notes_on_the_results": {"notes": ["Part of Si 3p lies far down, among the s bands, which pull its lower mark down to −11.4 eV, and can pull its centre too, which comes out at −5.08 eV, so neither is given as a value.", "Within 1.5 eV of the Fermi level the density of states, per eV and atom and averaged over about 0.1 eV, is highest (0.54) at −0.90 eV. Within 1.5 eV of the Fermi level it is lowest (0.004) at the upper end of that range."]}, "run_times": {"this_property": ["Our DFT code, r²SCAN single point with density of states (6 atoms, 10×10×10 k-mesh, 19×19×19 k-mesh for the density of states): 61 s on 16 vCPUs (AMD EPYC)."]}}